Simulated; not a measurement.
{"formula": "Ho2Be2SiO7", "space_group": "P-42_1m", "property": "electronic permittivity and Born charges", "method": {"name": "HSE06 perturbation theory, with the ions held, on the structure from r²SCAN", "program": "our DFT code", "known_error": "In our tests of HSE06 on 19 crystals without moments, the electronic permittivity was typically 2% from the measured one, and at worst 35% too low, but no tested crystal had 4f in the core."}, "notes": ["The indices and the reflectance, at normal incidence, hold well below the gap and above the vibrations, and the polarisability is by Clausius and Mossotti's relation. A single permittivity is a mean over directions, and the single index and the reflectance follow from the mean electronic permittivity. The principal indices are listed lowest first, and the birefringence is their spread.", "Tensors have x along a and y in the plane of a and b, and a Born tensor is that of the atom at its site's listed position, with a row for each direction of the field. An element's sites are numbered in the structure's order.", "The structure's stability wasn't tested in HSE06.", "The remaining notes are on the crystal's structure and ground state.", "Ho is calculated as trivalent, with its 4f electrons held in the core, so their moment and levels are left out. Its PAW file is pslibrary's, regenerated with an added f projector that was set by agreement with VASP.", "The gap in r²SCAN is usually too narrow, but the 4f levels that are left out, above all Pr's and Tb's, can really lie inside a wide gap, and make the real one narrower still."], "values": {"electronic_permittivity": 3.29, "refractive_index": 1.81, "principal_refractive_indices": [1.789, 1.824, 1.824], "birefringence": 0.035, "reflectance_below_the_gap": 0.083, "electronic_polarisability_Å3_per_formula_unit": 12.8, "electronic_permittivity_tensor": [[3.33, 0, 0], [0, 3.33, 0], [0, 0, 3.2]], "born_charges_e": [{"site": "Ho", "mean": 3.71, "tensor": [[3.84, 0.42, -0.08], [0.42, 3.84, -0.08], [-0.18, -0.18, 3.44]]}, {"site": "Be", "mean": 1.8, "tensor": [[1.68, -0.03, -0.01], [-0.03, 1.68, -0.01], [0.11, 0.11, 2.04]]}, {"site": "Si", "mean": 3.37, "tensor": [[3.39, 0.09, 0], [-0.09, 3.39, 0], [0, 0, 3.32]]}, {"site": "O1", "mean": -2.09, "tensor": [[-2.05, 0.05, 0], [0.05, -2.05, 0], [0, 0, -2.16]]}, {"site": "O2", "mean": -2.18, "tensor": [[-2.15, -0.24, 0.01], [-0.24, -2.15, 0.01], [0.01, 0.01, -2.22]]}, {"site": "O3", "mean": -1.99, "tensor": [[-1.91, -0.21, 0.3], [-0.14, -2.13, 0.22], [0.26, 0.28, -1.92]]}]}, "structure": {"cell": {"a": 7.25, "c": 4.73}, "sites": [["Ho", "4e", 0.1586, 0.6586, 0.4923], ["Be", "4e", 0.3628, 0.8628, 0.0415], ["Si", "2a", 0, 0, 0], ["O", "2c", 0, 0.5, 0.8172], ["O", "4e", 0.3585, 0.8585, 0.7079], ["O", "8f", 0.0818, 0.1623, 0.7984]], "relaxed_in": "r²SCAN", "starting_structure": "a measured one from the Crystallography Open Database"}, "ground_state": {"method": "r²SCAN", "program": "our DFT code", "energy_above_hull_meV_per_atom": 0, "magnetic_order_without_4f_moments": "none"}, "run_times": {"this_property": ["Our DFT code, HSE06 single point (24 atoms, 12 k-points): 41 s on 16 vCPUs (Intel Xeon).", "Our DFT code, HSE06 DFPT permittivity and Born charges with their ground state (24 atoms, 12 k-points): 3.2 min on 16 vCPUs (Intel Xeon).", "Together these used 63 vCPU-minutes."]}}